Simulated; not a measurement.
{"formula": "La2ScPt4Si3", "space_group": "P-4m2", "property": "relaxed structure and formation energy", "method": {"name": "r²SCAN", "program": "dft", "known_error": "On alloys and other crystals with few anions or none in our tests, it missed measured formation enthalpies by 0.05 eV per atom and volumes by 1.5% on average. Its competing phases and elements may have used any of our builds. Put on one zero, their energies agreed within 0.13 meV per atom in nine of ten, but about one magnetic run in fifty ended in another state."}, "notes": ["A learned potential took the relaxation's first steps, and DFT finished it. No distortion of lower symmetry was looked for, except any that an order of spins or orbitals brings, so the crystal may be unstable against one.", "The values with spin–orbit coupling rest on a further run, with no atom moved. All the others leave it out.", "The hull is built from a list of measured and predicted phases of these elements, in the same method. Most of those were relaxed by a learned potential and then loosely by DFT, which in a few left the potential's cell as it was.", "In our tests the cohesive energies of 22 transition metals missed by 0.4 eV per atom on average, and a compound carries its elements' errors in proportion.", "The states at the Fermi level are averaged over about 0.1 eV.", "A label such as Pt1 counts that element's sites, in the structure's order.", "The formation energy is relative to double hcp La, hcp Sc (ferromagnetic in r²SCAN, unlike the real metal; the moments lower that metal by about 40 meV per Sc atom), fcc Pt and diamond Si.", "Our list of phases has no other structure of this formula, so none was compared."], "structure": {"cell": {"a": 4.314, "c": 10.329}, "sites": [["La", "2g", 0, 0.5, 0.2606], ["Sc", "1a", 0, 0, 0], ["Pt", "1c", 0.5, 0.5, 0.5], ["Pt", "1d", 0, 0, 0.5], ["Pt", "2g", 0, 0.5, 0.8558], ["Si", "1b", 0.5, 0.5, 0], ["Si", "2g", 0, 0.5, 0.6217]], "relaxed_in": "r²SCAN", "before_relaxation": {"source": "a calculated one from the Alexandria database", "space_group": "P-4m2", "cell": {"a": 4.336, "c": 10.326}, "sites": [["La", "2g", 0, 0.5, 0.2603], ["Sc", "1a", 0, 0, 0], ["Pt", "1c", 0.5, 0.5, 0.5], ["Pt", "1d", 0, 0, 0.5], ["Pt", "2g", 0, 0.5, 0.8557], ["Si", "1b", 0.5, 0.5, 0], ["Si", "2g", 0, 0.5, 0.6215]]}}, "values": {"formation_energy_eV_per_atom": -1.188, "energy_above_hull_meV_per_atom": 66, "cohesive_energy_eV_per_atom": 6.05, "band_gap_eV": 0.0, "states_at_fermi_level_per_eV_per_atom": 0.73, "unenhanced_sommerfeld_coefficient_mJ_per_K2_per_mol_of_atoms": 1.72, "density_g_per_cm3": 10.26, "volume_Å3_per_atom": 19.22, "magnetic_order": "none", "formation_energy_with_spin_orbit_eV_per_atom": -1.179, "band_gap_with_spin_orbit_eV": 0.0, "states_at_fermi_level_with_spin_orbit_per_eV_per_atom": 0.65, "dimensions_of_bonding": 3, "is_polar": false, "nearest_neighbours_Å": {"Pt–Si": 2.42, "Sc–Pt": 2.62, "La–Pt": 3.28}, "neighbours": {"La": "8 Pt at 3.28 Å, 6 Si (4 at 3.28 and 2 at 3.45 Å) and 2 Sc at 3.45 Å [1 more Si at 3.73 Å]", "Sc": "4 Pt at 2.62 Å, 4 Si at 3.05 Å and 4 La at 3.45 Å [distorted cuboctahedron]", "Pt1 and Pt2": "4 Si at 2.50 Å, 4 Pt at 3.05 Å and 4 La at 3.28 Å", "Pt3": "3 Si (1 at 2.42 and 2 at 2.62 Å), 2 Sc at 2.62 Å and 4 La at 3.28 Å", "Si1": "4 Pt at 2.62 Å, 4 Sc at 3.05 Å and 4 La at 3.45 Å [distorted cuboctahedron]", "Si2": "5 Pt (1 at 2.42 and 4 at 2.50 Å) and 4 La at 3.28 Å [1 more La at 3.73 Å]"}, "shortest_distances_of_other_pairs_Å": {"Si–Si": 3.95}, "lowest_mixture_of_other_formulas": [{"formula": "LaPtSi", "space_group": "I4_1md", "share_of_atoms": 0.45, "formation_energy_eV_per_atom": -1.249, "structure_is_from": "the Materials Project"}, {"formula": "Sc2Pt3Si2", "space_group": "Pbam", "share_of_atoms": 0.35, "formation_energy_eV_per_atom": -1.274, "structure_is_from": "the Materials Project"}, {"formula": "LaPt2Si", "space_group": "Cmcm", "share_of_atoms": 0.2, "formation_energy_eV_per_atom": -1.232, "structure_is_from": "OQMD"}], "energy_above_that_mixture_meV_per_atom": 66}, "notes_on_the_results": {"notes": ["No lower state came from starting with parallel spins."]}, "run_times": {"relaxation_and_ground_state": ["The learned potential PET-MAD, first guess at the structure, which DFT may not use (10 atoms): 12 s on 4 vCPUs (AMD EPYC).", "r²SCAN single point, 5 runs (10 atoms): from 12 s (192 k-points, light settings) to 24 s (486 k-points) on 4 vCPUs (AMD EPYC), summing to 89 s.", "r²SCAN relaxation (10 atoms, 196 k-points, 8 steps): 30 s on 4 vCPUs (AMD EPYC).", "r²SCAN single point with band energies (10 atoms, 256 k-points, bands at 126 k-points): 16 s on 16 vCPUs (AMD EPYC).", "r²SCAN single point with density of states (10 atoms, 147 k-points, 1,176-point k-mesh for the density of states): 16 s on 16 vCPUs (AMD EPYC).", "r²SCAN+SOC single point with density of states (10 atoms, 147 k-points, 1,176-point k-mesh for the density of states): 46 s on 16 vCPUs (AMD EPYC).", "Together these used 30 vCPU-minutes."]}}